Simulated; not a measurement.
{"formula": "Na6SnCl8", "space_group": "Fm-3m", "property": "lattice thermal conductivity", "of": {"temperature_K": 300}, "method": {"name": "the phonons' Boltzmann equation with three-phonon, four-phonon and isotope scattering, and wave-like tunnelling between branches, on forces from r²SCAN+rVV10", "program": "The DFT code, phono3py 4.13 and FourPhonon 1.3, with our own scripts for the force constants", "known_error": "In our tests near 300 K, some in PBEsol, crystals that were too anharmonic for this method or had imaginary modes came out at 0.3 to 4 times the measured value."}, "notes": ["The crystal is taken as perfectly ordered, and any mixing of its elements on one kind of site, as in a solid solution, would usually lower the conductivity, and greatly if their masses differ widely.", "An element's sites are numbered in the order in which the structure lists them.", "Wavevectors q are in the reciprocal axes of the conventional cell.", "The values leave out spin–orbit coupling.", "The remaining notes are on the crystal's structure and ground state.", "The gap of a halide in r²SCAN+rVV10 is typically 25 to 35% too narrow, by our tests."], "caution": "Some of these results are doubtful; see the notes after them.", "values": {"conductivity_W_per_m_K": null}, "structure": {"cell": {"a": 11.228}, "sites": [["Na", "24d", 0, 0.25, 0.25], ["Sn", "4a", 0, 0, 0], ["Cl", "8c", 0.25, 0.25, 0.25], ["Cl", "24e", 0.2509, 0, 0]], "relaxed_in": "r²SCAN+rVV10", "starting_structure": "a calculated one from the Alexandria database"}, "ground_state": {"method": "r²SCAN+rVV10", "program": "dft", "energy_above_hull_meV_per_atom": 28, "magnetic_order": "none"}, "notes_on_the_results": {"notes": ["The conductivity isn't settled, since in displacements as large as thermal motion's at 300 K the cubic forces are 31.8% of the harmonic ones, and we trust force constants of the lattice at rest only up to 30%. Its phonons' widths are on average 5.4% of their frequencies. The fitted force constants give no imaginary phonon.", "The solution itself came to 1.42 W/(m K), as a mean over directions. That and the figures below may be far off, and count as no values. In our tests, crystals that were too anharmonic mostly came out at 0.4 to 0.9 times their measured conductivities, but CuI at 4 times. The force constants were fitted to the forces in 42 randomly displaced supercells, with Born charges found by perturbation theory with r²SCAN.", "The heat capacity is 1.68 MJ/(m³ K). In displacements as large as classical thermal motion's, the cubic forces are 32% of the harmonic ones. The strongest bonds set that figure, which says little of a loosely held atom. Over all the modes, most of which carry little heat, the phonons' widths are on average 5.4% of their frequencies, and would be 3.5% without four-phonon scattering. Four-phonon collisions make 16% of the scattering of those that carry the heat.", "Half of the heat is carried by phonons below 38 cm⁻¹, and nine tenths below 146, in a spectrum that reaches 254. Half is carried by free paths of over 10 nm, in modes that hold 1.2% of the heat capacity. Half is carried by phonons that are faster than 1.8 km/s, and half by those that live longer than 5.2 ps. These medians follow whichever modes still carry the heat, so more scattering can raise them.", "By frequency, in steps of 20 cm⁻¹ from zero, the shares of the heat are 19, 32, 14, 7, 7, 5, 5, 4 and 3%, with 4% above 180. By branch, counted from the lowest at each wavevector, the first 6 carry 27, 17, 18, 3, 3 and 3%, and the other 39 together 29%.", "These are the 8 modes with the largest shares of the heat on this mesh of 729 wavevectors, each with its number of equivalent wavevectors, its frequency, speed and lifetime, and their joint share: branch 3 at q = (1/9, 1/9, 1/9), ×8, 22 cm⁻¹, 3.7 km/s, 26 ps, 8.5%; branch 1 at q = (2/9, 0, 0), ×6, 13 cm⁻¹, 1.9 km/s, 89 ps, 5.6%; branch 2 at q = (2/9, 0, 0), ×6, 13 cm⁻¹, 1.9 km/s, 89 ps, 5.6%; branch 1 at q = (2/9, 2/9, 0), ×12, 19 cm⁻¹, 2.0 km/s, 45 ps, 4.7%; branch 1 at q = (4/9, 2/9, 0), ×24, 29 cm⁻¹, 1.8 km/s, 20 ps, 2.8%; branch 2 at q = (1/3, 1/9, 1/9), ×24, 25 cm⁻¹, 2.3 km/s, 8.3 ps, 2.2%; branch 1 at q = (1/3, 1/9, 1/9), ×24, 23 cm⁻¹, 2.0 km/s, 10.0 ps, 2.1%; branch 3 at q = (2/9, 2/9, 0), ×12, 36 cm⁻¹, 3.3 km/s, 6.7 ps, 2.0%. The modes nearest Γ also stand for the longer waves that the mesh misses, so their shares, and those of the lowest frequencies, depend on the mesh. The four-phonon rates are sampled at random, so the lifetime and share of a mode that is scattered mostly that way can be far off.", "It would be 18% higher without four-phonon scattering, the same with one isotope of each element, and the same by relaxation times, which treat every collision as resisting the flow. Tunnelling between modes gives 30% of it, or 0.43 W/(m K), which is left out of the shares of the heat above. Our own correction for the longest sound waves, which phono3py's mesh samples poorly, gives 8% of the conductivity. In grains of 100 nm, whose walls scatter every phonon, it is 1.20 W/(m K), or 85% as much. That includes 0.43 W/(m K) of tunnelling, which was calculated again with the walls' scattering added to the modes' widths. Of the heat in those grains, tunnelling aside, half is carried below 52 cm⁻¹ and nine tenths below 156, and the lowest three branches carry 52%. Tunnelling isn't calculated again for the mean values without four-phonon scattering and with one isotope of each element, but is held at 0.43 W/(m K).", "By the fitted force constants, the lowest optical mode at Γ is 59 cm⁻¹, with 50% of its kinetic energy on Cl (33% on Cl2 and 17% on Cl1), 34% on Sn and 16% on Na; and the lowest mode of the waves that double the cell, at L, is 43 cm⁻¹, moving the atoms mostly across the wavevector, with 53% of its kinetic energy on Sn and 44% on Cl (44% on Cl2). A mode can be low because its atoms are heavy, so these shares needn't show which atom is held most loosely.", "At 300 K its phonons are strongly damped. Heat then also shifts their frequencies, which is left out, and can change the value by a third or more.", "A separate calculation of its harmonic spectrum, by frozen waves, found no imaginary mode at its own wavevectors."]}, "run_times": {"this_property": ["Drawing of randomly displaced supercells: 2 s on 4 vCPUs (AMD EPYC).", "r²SCAN+rVV10 single point, 46 runs: from 7 s (60 atoms, 2 k-points) to 34 s (75 atoms, 2×2×2 k-mesh) on 16 vCPUs (Intel Xeon), summing to 10 min.", "r²SCAN DFPT permittivity and Born charges with their ground state (15 atoms, 3×3×3 k-mesh, further k-points of its own for the field's response): 36 s on 4 vCPUs (Intel Xeon).", "phono3py and FourPhonon, phonon Boltzmann transport with three-phonon scattering and randomly sampled four-phonon processes, after a fit of force constants to given forces (15 atoms, 729 three-phonon q-points): 1.8 min on 16 vCPUs (AMD EPYC).", "Together these used 3.3 vCPU-hours."]}}